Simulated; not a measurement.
{"material": "amorphous Si₅₀Ca₂₇Al₂₃ oxide", "nominal_atomic_percent": {"Al": 8.8, "Ca": 10.33, "O": 61.76, "Si": 19.12}, "how_its_cells_were_made": "The learned potential PET-MAD-S 1.6 cooled 6 melts of about 99 atoms (starting temperature 3700 to 4300 K) at 81 to 95 K/ps, with its pressure corrected to DFT's, to 45% of their starting temperature, and then to 300 K in a few ps. VASP, in r²SCAN+rVV10 without spin, then relaxed each glass's atoms and volume at 0 K. Springs kept the hot anions from pairing. So fast a quench leaves more disorder than a real glass has, and the composition may really crystallise or unmix.", "cell": "Number 4 of 6. One cell's values scatter about the glass's.", "atoms_in_the_cell": {"Al": 8, "Ca": 10, "O": 60, "Si": 19}, "structure": {"method": "A learned potential's quench, last relaxed in r²SCAN+rVV10 by our DFT code.", "cubic_cell_side_angstrom": 10.963, "positions_angstrom": {"Al": [[0.44, 6.42, 10.36], [2.61, 7.89, 10.22], [10.29, 2.74, 2.88], [8.62, 5.32, 3.59], [0.07, 5.07, 6.06], [8.34, 0.64, 6.94], [9.26, 9.6, 1.41], [1.48, 10.07, 1.23]], "Ca": [[3.02, 0.57, 9.86], [2.98, 4.33, 0.27], [3.69, 5.07, 6.59], [9.32, 4.08, 0.17], [6.18, 9.45, 2.33], [7.02, 8.88, 5.98], [4.71, 4.37, 3.14], [10.45, 9.34, 4.84], [6.78, 10.09, 10.0], [1.49, 1.75, 5.96]], "O": [[0.49, 3.73, 7.21], [2.41, 9.45, 10.87], [8.22, 0.49, 8.76], [6.71, 2.98, 0.75], [1.03, 7.68, 9.17], [1.67, 0.49, 7.94], [2.7, 10.19, 2.47], [2.93, 3.44, 5.11], [5.47, 6.05, 8.35], [1.4, 10.74, 4.76], [9.24, 4.07, 2.63], [6.91, 4.38, 9.65], [1.15, 5.29, 4.75], [4.11, 7.96, 9.37], [10.92, 9.41, 1.77], [8.22, 5.66, 7.8], [6.58, 0.44, 3.77], [8.56, 10.69, 5.32], [2.42, 7.91, 6.92], [8.8, 10.78, 0.22], [8.04, 8.33, 0.87], [2.53, 4.26, 2.58], [4.59, 5.94, 4.73], [9.3, 5.31, 5.37], [1.22, 0.71, 0.47], [3.39, 8.99, 4.72], [0.63, 2.86, 4.02], [9.04, 7.88, 6.09], [5.01, 0.02, 9.08], [9.21, 1.43, 3.32], [3.99, 0.56, 4.34], [6.58, 10.8, 6.89], [2.58, 4.7, 8.57], [7.61, 5.58, 0.79], [5.69, 2.67, 4.84], [4.2, 2.26, 0.01], [5.02, 5.05, 0.79], [6.06, 4.12, 7.04], [6.71, 8.39, 8.58], [5.94, 0.29, 0.88], [8.42, 9.93, 2.92], [2.02, 6.48, 0.14], [3.9, 10.34, 6.84], [0.17, 6.5, 7.03], [1.45, 2.75, 9.81], [10.6, 10.44, 9.33], [0.08, 4.86, 9.63], [9.92, 6.51, 0.28], [4.9, 8.0, 6.78], [6.18, 8.02, 3.96], [0.08, 2.93, 1.24], [6.93, 6.5, 5.9], [4.99, 1.81, 7.14], [9.0, 6.81, 2.76], [7.72, 2.22, 6.5], [10.19, 0.66, 6.98], [0.26, 9.22, 7.12], [6.85, 5.36, 3.63], [10.01, 1.92, 10.16], [5.0, 2.14, 2.48]], "Si": [[1.15, 4.02, 8.7], [3.6, 8.85, 6.31], [0.5, 2.03, 10.95], [5.45, 1.83, 0.9], [6.42, 4.54, 0.27], [5.32, 7.67, 8.37], [9.4, 0.43, 9.83], [6.19, 2.64, 6.41], [0.26, 10.73, 7.84], [5.26, 1.42, 3.89], [6.74, 5.07, 8.19], [8.24, 0.29, 3.84], [6.05, 6.51, 4.49], [8.49, 6.41, 6.35], [2.79, 10.38, 4.04], [1.86, 4.0, 4.01], [5.14, 0.22, 7.52], [8.62, 6.84, 1.2], [0.92, 7.8, 7.55]]}}, "density": {"method": "The volume that VASP's r²SCAN+rVV10 gave after the learned potential's quench.", "known_error": "It was 4% from the measured density (root mean square) in 45 oxide glasses and dense films.", "g_per_cm3": 2.66}, "thermal_conductivity": {"method": "Calculated by the harmonic theory of Allen and Feldman, in r²SCAN+rVV10 without spin, by our plane-wave PAW DFT code. That relaxed the cell's atoms again at its volume, to 0.003 eV/Å, and found its force constants by perturbation theory, at 500 eV and Γ. They were interpolated to 4×4×4 wavevectors, with the long-ranged forces of the Born charges. A mode's diffusivity sums its couplings to the others by the heat flux, and we gave that sum's delta function a Gaussian's standard deviation of 1.4 meV, which is four spacings of the lower half of the modes. The modes have Bose–Einstein statistics, and the structure is frozen at every temperature. Anharmonicity, the long free paths of sound waves, any electrons' heat and a film's interfaces are left out.", "known_error": "It usually reads low, and it failed its check on films. For about 55 bulk oxide glasses at room temperature, it gave a median 0.8 of the measured value, and 0.65 to 1.1 for eight in ten. About a quarter of those were measured as diffusivities, which we multiplied by our own heat capacities. For 19 oxide and nitride films the median was 0.8 too, but that range was 0.5 to 1.6, and it predicted the changes between one laboratory's films no better than assuming none. In–Zn and In–Ga–Zn oxides read 0.45 to 0.75, and no oxide of Hf or Zr could be checked. Other temperatures are nearly unchecked, and the cold values can be much lower still, as Si₃N₄'s was at 100 K.", "at_300_k_w_per_m_k": 0.912, "along_x_y_and_z_at_300_k_w_per_m_k": [0.896, 0.92, 0.918], "by_temperature_w_per_m_k": {"100 K": 0.457, "150 K": 0.639, "200 K": 0.763, "250 K": 0.849, "300 K": 0.912, "400 K": 0.994, "500 K": 1.04, "600 K": 1.08}}, "dielectric_response": {"method": "Perturbation theory in r²SCAN+rVV10 by our DFT code, on a shifted 2×2×2 mesh, with the ions' part from the harmonic modes at Γ. One soft mode can dominate that part in a cell.", "known_error": "These weren't themselves checked against measurements. In 356 oxide cells both constants were a median 2% above those of a method in VASP, whose static constant erred by about 25% against measured oxides. That one was 1.6 to 1.8 times too high for five of nine films with much La or Zr, and only 0.4 to 0.6 of the four highest measured constants, those of Nb₂O₅, SrTa₂O₆, LaLuO₃ and a bismuth borate.", "electronic_dielectric_constant": 2.52, "static_dielectric_constant": 6.91, "mean_born_charges_e": {"Al": 2.67, "Ca": 2.35, "O": -1.73, "Si": 3.09}}, "run_times": ["r²SCAN+rVV10 relaxation, perturbation theory with a field and Allen–Feldman sums in our DFT code (97 atoms): 370 s on 16 vCPUs (AMD EPYC)."]}